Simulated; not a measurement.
{"formula": "RhPdPt6", "space_group": "P4/mmm", "property": "optical response and colour of a metal", "method": {"name": "r²SCAN", "program": "dft", "known_error": "In our tests on 21 metals, its reflectance near 633 nm missed the measured one by 4 percentage points in the median, but by 19 to 28 in copper, TiN and AuAl₂, and in an earlier test by 38 in VN."}, "notes": ["The spectrum is that of independent particles, without local fields or spin–orbit coupling. The free electrons' damping isn't calculated, but taken as 0.1 eV. The transitions between bands are smeared by 0.1 eV, and their lifetimes, which would smooth peaks and dips, are left out.", "A reflectance is a flat surface's at normal incidence, and the colour is that of its mirror reflection in daylight. They and ε are means over polarisations. The film is free-standing and has that mean ε, and the sunlight is AM1.5G. The sphere is far smaller than the wavelength, and a value for a range is a mean over photon energy.", "These are the figures of the magnetic order that is given, and can change much with that order. The plasma energy and colour can be far off if the moments are false.", "The lowest plasmon is taken as the first energy at which ε₁ rises through zero with an ε₂ under 2, or under 5 if that zero is sharp.", "The remaining notes are on the crystal's structure and ground state.", "The magnetic orders were compared without spin–orbit coupling, which is strong on Rh, and can change which is lowest.", "r²SCAN can give a metal moments that are too large, or that the real one lacks, and can choose the wrong order."], "caution": "The crystal's structure or ground state is in some doubt; see the notes after the results.", "structure": {"cell": {"a": 3.922, "c": 7.859}, "sites": [["Rh", "1a", 0, 0, 0], ["Pd", "1b", 0, 0, 0.5], ["Pt", "1c", 0.5, 0.5, 0], ["Pt", "1d", 0.5, 0.5, 0.5], ["Pt", "4i", 0, 0.5, 0.247]], "relaxed_in": "r²SCAN", "starting_structure": "a calculated one from the Alexandria database"}, "values": {"unscreened_plasma_energy_of_free_electrons_eV": 6.89, "least_unscreened_plasma_energy_over_polarisations_eV": 6.31, "polarisation_of_plasmon_and_onset": "across c", "lowest_plasmon_eV": null, "interband_onset_eV": null, "reflectance_percent": {"450 nm": 71, "550 nm": 76, "633 nm": 76, "650 nm": 76}, "permittivity_at_633_nm": {"ε1": -22, "ε2": 25}, "interband_ε2": {"0.5 eV": 181, "0.75 eV": 95, "1 eV": 57, "1.25 eV": 41, "1.5 eV": 33, "2 eV": 24, "3 eV": 12, "5 eV": 4.4}, "plasmonic_quality_−ε1/ε2_at_633_nm": 0.89, "colour_CIELAB": {"L*": 89, "a*": -1, "b*": 3, "C*": 3}, "sunlight_absorbed_by_an_opaque_piece_percent": 21, "daylight_through_a_10_nm_film_percent": 16, "width_of_hyperbolic_range_eV": 0.0, "absorption_of_a_small_sphere_in_water_um2_per_um3": {"400 to 700 nm": 11, "700 to 1350 nm": 2.0}, "mean_interband_ε2_from_800_to_2500_nm": 72}, "ground_state": {"method": "r²SCAN", "program": "dft", "energy_above_hull_meV_per_atom": 0, "magnetic_order": "ferromagnetic"}, "notes_on_the_results": {"notes": ["The free electrons' plasma energy is 6.89 eV (7.2 across c and 6.3 along c). The plasmon is given for light polarised across c, where the crystal conducts best. That polarisation's ε₁ first rises through zero at 6.52 eV, but with an ε₂ of 3.3 that is too damped to count as a plasmon. With such a loss a zero counts only if its width is under a fifth of its energy, and this one's width is 3.49 eV. That polarisation has no plasmon up to 24 eV.", "For light polarised across c, the ε₂ of the transitions between bands is already over 1 at 0.3 eV, the lowest energy that is looked at, so no onset is given.", "The absorption of a small sphere of it in water has no strong, clear peak between 0.5 and 5 eV, but rises to 120 μm² per μm³ by 5 eV. The sphere's plasmon needs ε₁ near −3.5 and a small ε₂.", "The remaining notes are on the crystal's structure and ground state.", "Spin–orbit coupling takes the ground state's density of states at the Fermi level from 1.17 to 1.43 per eV per atom. So large a change may come from a sharp peak, and is then unreliable."]}, "run_times": {"this_property": ["r²SCAN single point with independent-particle optics (8 atoms, 810 k-points, 405-point k-mesh for the optics, 154 bands, k·p interpolation between the k-points, spin-polarised): 6.0 min on 4 vCPUs (AMD EPYC)."]}}